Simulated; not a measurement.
{"formula": "BaCaSe2", "space_group": "P4/nmm", "property": "orbital make-up of the electronic states", "method": {"name": "r²SCAN+rVV10, with Löwdin's projections of the states", "program": "our DFT code", "known_error": "In our tests on 61 crystals, our DFT code and VASP agreed within 0.05 eV on a centre and 1 point on a share nine times in ten, but another choice of orbitals often changes a share by 10 to 60% of itself, and typically moves a centre by 0.1 eV, or by 0.3 for an early metal's d and 0.7 for a metal's p."}, "notes": ["Our DFT code projects the states on free atoms' orbitals, made orthogonal by Löwdin's method, and our own script averages over energy, so counts and shares are approximate.", "A shell's centre is the mean energy of the middle 80% of its filled states, over all its element's atoms, and its marks are the means around their 10% and 90% points. Its count includes its share of the bonds, so a formally empty shell has one too.", "Energies are from the valence-band top, and states are counted down to −17 eV. A shell may have gaps between its marks, so its centre is a mean and needn't be a level. Weight in a distant band can pull a mark far out, and the centre too.", "The shares of the highest filled and the lowest empty state are means over any states that are degenerate with them. Those within 0.3 eV can differ, since a flatter band nearby can outweigh that state.", "The rest of the states lies in shells that aren't named, such as most elements' outer s, or in no orbital, as between the atoms. Most metals' empty p shells aren't projected on, so their neighbours' counts and shares take in part of that weight.", "The empty d shells of Ba and Ca are projected on for the shares, and not for the counts.", "The d shells of Ba and Ca are wide enough to take in part of the neighbours' states, so their weight in the filled states can be too high.", "These states are calculated without spin–orbit coupling, which would split Ba 5p and Se 4p.", "The remaining notes are on the crystal's structure and ground state.", "The gap in r²SCAN+rVV10 is typically 20 to 30% too narrow, by our tests."], "values": {"filled_shells": {"Ba 5p": {"electrons_per_atom": 6.0, "centre_eV": -11.81, "lower_mark_eV": -12.6, "upper_mark_eV": -10.5}, "Se 4p": {"electrons_per_atom": 5.4, "centre_eV": -1.13, "lower_mark_eV": -2.1, "upper_mark_eV": -0.5}}, "shares_within_0.3_eV_of_the_valence_band_top_percent": {"Se 4p": 91, "Ba 5d": 3, "Ca 3d": 3, "the rest": 2}, "shares_within_0.3_eV_of_the_conduction_band_bottom_percent": {"Ba 5d": 79, "Ca 3d": 16, "Se 4p": 2, "the rest": 3}, "shares_of_the_highest_filled_state_percent": {"Se 4p": 98, "the rest": 2}, "shares_of_the_lowest_empty_state_percent": {"Ba 5d": 87, "Ca 3d": 11, "the rest": 2}}, "structure": {"origin_choice": 2, "cell": {"a": 4.486, "c": 12.464}, "sites": [["Ba", "2c", 0.25, 0.25, 0.1318], ["Ca", "2c", 0.25, 0.25, 0.6178], ["Se", "2c", 0.25, 0.25, 0.3866], ["Se", "2c", 0.25, 0.25, 0.8605]], "relaxed_in": "r²SCAN+rVV10", "starting_structure": "a calculated one from the Open Quantum Materials Database"}, "ground_state": {"method": "r²SCAN+rVV10", "program": "our DFT code", "energy_above_hull_meV_per_atom": 78, "magnetic_order": "none"}, "notes_on_the_results": {"notes": ["The highest energy at which Ba 5p holds most of the states is −11.61 eV, and the next band begins 0.10 eV above that."]}, "run_times": {"this_property": ["Our DFT code, r²SCAN+rVV10 single point with density of states, 2 runs (8 atoms, 108 k-points, 845-point k-mesh for the density of states): 9 to 14 s each on 16 vCPUs (AMD EPYC).", "Of these, the runs added for the analysis of the shells (methods run: r²SCAN+rVV10) used 2.4 vCPU-minutes.", "Of these, the runs added for the analysis of the band edges (methods run: r²SCAN+rVV10) used 3.7 vCPU-minutes.", "A calculation may also rest on runs that weren't added for it."]}}